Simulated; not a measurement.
{"formula": "RbAg3Cd(CN)6", "space_group": "P312", "property": "Bader charges", "method": {"name": "r²SCAN, with Bader's analysis of the density", "program": "our DFT code", "known_error": "In our tests on over 100 crystals, our DFT code's and VASP's mean charges of an element differed by 0.01 e in the median, and by about 0.3 e at most, in perchlorates, where our DFT code's match a calculation with all the electrons."}, "notes": ["A Bader charge is not an oxidation state: in a salt it's usually smaller, and in an alloy it also counts how the atoms share the space.", "Our own script averages the atoms' charges, and gives any maximum of the density on a bond between two like atoms of a non-metal or metalloid to those atoms.", "The remaining notes are on the crystal's structure and ground state.", "The gap in r²SCAN is typically 20 to 30% too narrow, by our tests."], "structure": {"cell": {"a": 7.054, "c": 8.305}, "sites": [["Rb", "1a", 0, 0, 0], ["Ag", "3k", 0.8179, 0.1821, 0.5], ["Cd", "1c", "1/3", "2/3", 0], ["C", "6l", 0.3496, 0.0219, 0.7085], ["N", "6l", 0.0708, 0.4073, 0.8271]], "relaxed_in": "r²SCAN", "starting_structure": "a calculated one from the Materials Project"}, "values": {"mean_charges_e": {"Rb": 0.89, "Ag": 0.47, "Cd": 1.42, "C": 0.84, "N": -1.46}, "mean_basin_volumes_Å3": {"Rb": 27.7, "Ag": 25.9, "Cd": 14.9, "C": 14.1, "N": 21.3}}, "ground_state": {"method": "r²SCAN", "program": "our DFT code", "energy_above_hull_meV_per_atom": 313, "magnetic_order": "none"}, "notes_on_the_results": {"notes": ["The basins leave out 7% of the cell, where the density is under 0.001 electrons per bohr³."]}, "run_times": {"this_property": ["Our DFT code, r²SCAN single point with Bader charges (17 atoms, 150 k-points): 30 s on 4 vCPUs (AMD EPYC)."]}}